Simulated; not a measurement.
{"formula": "Ag2MgGaF7", "space_group": "Imma", "property": "large polarons", "method": {"name": "r²SCAN, by Fröhlich's model and Feynman's solution of it, from the band masses, the Born charges and the vibrations at Γ", "program": "dft", "known_error": "In our tests on six simple semiconductors and halides, the electrons' coupling lay within 20% of the value that follows from measurements in five (listed by Devreese, arXiv:cond-mat/0004497) and was half of it in CuCl (whose measured phonon we took from memory), and holes, edges of d or f bands and compounds of Pb, Bi or Po weren't tested."}, "notes": ["The remaining notes are on the crystal's structure and ground state.", "r²SCAN puts Cu's and Ag's filled d levels too high, so such a compound's gap is typically 1 to 2 eV too narrow, and can close."], "values": {"electron_frohlich_coupling": null, "electron_polaron_binding_meV": null, "electron_polaron_mass_m_e": null, "hole_frohlich_coupling": null, "hole_polaron_binding_meV": null, "hole_polaron_mass_m_e": null, "mean_longitudinal_polar_phonon_meV": null}, "structure": {"cell": {"a": 7.255, "b": 10.188, "c": 7.671}, "sites": [["Ag", "4a", 0, 0, 0], ["Ag", "4c", 0.25, 0.25, 0.25], ["Mg", "4d", 0.25, 0.25, 0.75], ["Ga", "4b", 0, 0, 0.5], ["F", "4e", 0, 0.25, 0.8454], ["F", "8h", 0, 0.0919, 0.2831], ["F", "16j", 0.1882, 0.1141, 0.5744]], "relaxed_in": "r²SCAN", "starting_structure": "a calculated one from the Materials Cloud three-dimensional crystals database, as copied in the data set Massive Atomic Diversity"}, "ground_state": {"method": "r²SCAN", "program": "dft", "energy_above_hull_meV_per_atom": 0, "magnetic_order": "none"}, "notes_on_the_results": {"notes": ["A vibration at Γ is too near zero to tell whether the crystal would distort. It lies at 16i cm⁻¹, and its kinetic energy is 98% Ag. The model can't be solved with that vibration. ε∞, which doesn't depend on the vibrations, is 2.47."]}, "run_times": {"this_property": ["r²SCAN DFPT Γ-point phonons, permittivity and Born charges with their ground state (22 atoms, 72 k-points, further k-points of its own for the field's response): 91 s on 16 vCPUs (AMD EPYC).", "r²SCAN single point with band energies, 2 runs (22 atoms, 45 k-points): 9 s (bands at 99 k-points) and 10 s (bands at 56 k-points) on 16 vCPUs (AMD EPYC).", "r²SCAN single point with band energies (22 atoms, 45 k-points, bands at 1 k-point): 11 s on 4 vCPUs (AMD EPYC).", "Together these used 30 vCPU-minutes."]}}